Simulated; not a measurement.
{"material": "amorphous Zn₆₆Si₂₂Ga₁₂ oxide", "family": "amorphous oxide semiconductors", "design": {"base": "Zn", "second": "Si", "second_percent": 22, "third": "Ga", "third_percent": 12, "fourth": null, "fourth_percent": 0}, "nominal_atomic_percent": {"Ga": 5.26, "O": 56.14, "Si": 9.65, "Zn": 28.95}, "method": "One cell of this glass, which learned potentials quenched from the melt and DFT then relaxed. One cell's values scatter about the glass's. Springs kept the hot anions from pairing. So fast a quench leaves more disorder than a real glass has, and the composition may really crystallise or unmix. VASP then calculated the cells in r²SCAN+rVV10 at one k-point, without spin. A cell counts as relaxed if no force is over 0.15 eV/Å. A learned potential proposes how the ions follow a strain or a field, and directions in which it slides are pinned. That can leave one cell's modulus a fifth too high. The moduli are Voigt's averages, an upper bound. Neighbours are counted within 1.32 times the cation's usual distance to its three nearest anions, and their means are over the cations. The mean bond length averages each kind of bond's median. The formation energy is from the elements' crystals and molecules, whose runs had their own cutoff and k-meshes, with no correction. The electrons' responses are plain r²SCAN's. ε∞ is from our DFT code, by perturbation theory on a 3×3×3 mesh, with the cells as VASP had relaxed them. The ions' part of κ is VASP's, with Born charges from a finite field at one k-point. The spectrum is VASP's, of independent electrons on a 3×3×3 mesh, with the empty bands raised by HSE06's shift. Tauc's line is fitted where α is 30,000 to 200,000 per cm, and no gap is given where it ends well below the cells' lowest transitions. The index is at 633 nm, from our DFT code's ε∞, with that spectrum's dispersion.", "check_against_measurements": {"summary": "Against measurements on dense films and bulk glasses of oxides and oxynitrides, this method's mean error, and its root-mean-square error in a change, were: density 1% low and 5% (45 cases); Young's modulus 18% low and 21% (29 cases); index 1% high and 3% (34 cases); dielectric constant κ 3% low and 37% (76 cases); Tauc gap 13% low and 23% (31 cases, and 1 with no value). Over amorphous materials of all sorts, they were 1% high and 2% for 50 bond lengths, and 1% high and 13% for 53 coordination numbers. No formation energy or thermal conductivity was compared. Those cases had ε∞ from VASP's finite field at one k-point, so the index and κ with our DFT code's ε∞ haven't been compared with measurements.", "properties": {"density": {"bar": "met", "least_change_taken_as_resolved": "12%"}, "Young's modulus": {"bar": "missed, with an error in a change of 21% (23% among films), against a bar of 11% and 64% for predicting no change", "least_change_taken_as_resolved": "26%"}, "refractive index": {"bar": "missed, with an error in a change of 4.1% among films, against a bar of 3.5% and 19% for predicting no change", "least_change_taken_as_resolved": "7%"}, "dielectric constant κ": {"bar": "missed, with an error in a change of 37% (45% among films), against a bar of 15% and 90% for predicting no change", "least_change_taken_as_resolved": "57%"}, "mean bond length": {"bar": "missed, with an error in a change of 2.7% among films, against a bar of 2% and 22% for predicting no change", "least_change_taken_as_resolved": "4%"}, "mean coordination number": {"bar": "missed, with an error in a change of 13% (15% among films), against a bar of 10% and 69% for predicting no change", "least_change_taken_as_resolved": "17%"}}}, "atoms_in_the_cell": {"Ga": 4, "O": 54, "Si": 10, "Zn": 28}, "density_g_per_cm3": 4.533, "youngs_modulus_gpa": 93.378, "mean_coordination": 4.095, "mean_bond_length_angstrom": 1.886, "formation_energy_ev_per_atom": -2.055, "static_dielectric_constant": 9.329, "refractive_index": 1.837, "bulk_modulus_gpa": 97.279, "shear_modulus_gpa": 34.842, "electronic_dielectric_constant": 3.283, "hse06_gap_between_levels_at_gamma_ev": 3.669, "failures": [], "structure_from_the_learned_potential": {"cubic_cell_side_angstrom": 10.61, "positions_angstrom": {"Ga": [[1.412, 8.304, 1.709], [7.108, 2.581, 8.995], [8.059, 4.987, 0.12], [10.238, 3.288, 1.751]], "O": [[2.237, 3.494, 5.508], [0.804, 3.979, 0.41], [7.402, 0.94, 1.683], [2.093, 9.577, 0.634], [2.95, 7.21, 8.537], [9.506, 4.022, 5.9], [7.007, 4.411, 9.286], [10.445, 1.5, 1.355], [3.186, 3.957, 2.683], [1.163, 6.236, 4.077], [1.937, 0.404, 6.637], [5.708, 9.484, 10.539], [8.093, 3.151, 0.681], [4.093, 6.746, 5.65], [7.315, 6.675, 0.657], [5.341, 2.804, 4.836], [3.83, 10.103, 5.011], [8.498, 8.041, 8.662], [1.883, 6.586, 1.078], [2.644, 1.971, 0.18], [0.424, 7.394, 8.706], [4.733, 4.076, 7.172], [3.176, 4.237, 9.846], [4.488, 9.787, 2.449], [9.778, 1.219, 6.098], [4.136, 1.591, 6.814], [5.61, 1.771, 9.646], [7.376, 10.128, 7.989], [5.91, 7.167, 8.147], [7.404, 0.084, 4.735], [0.285, 3.287, 3.5], [5.698, 3.053, 1.753], [6.982, 8.153, 5.294], [2.262, 8.77, 3.365], [8.713, 9.703, 10.494], [10.105, 10.141, 8.152], [6.1, 5.554, 3.299], [10.278, 7.808, 1.926], [7.983, 3.032, 3.288], [8.857, 6.097, 4.455], [6.713, 2.316, 7.107], [8.657, 1.623, 9.13], [2.436, 0.818, 3.108], [4.505, 7.138, 0.509], [1.527, 8.299, 6.448], [9.267, 6.31, 7.048], [4.339, 9.776, 7.564], [9.458, 5.742, 9.722], [7.548, 8.822, 2.818], [9.338, 5.021, 1.692], [9.505, 8.996, 4.789], [7.03, 5.28, 6.103], [1.545, 5.696, 6.917], [1.18, 2.701, 8.653]], "Si": [[3.282, 10.098, 3.472], [7.217, 2.508, 1.932], [5.28, 2.733, 6.4], [8.624, 5.372, 5.891], [1.899, 3.228, 10.05], [8.744, 9.71, 8.874], [7.901, 9.22, 4.389], [1.607, 7.158, 7.615], [9.556, 6.808, 8.53], [3.522, 0.095, 6.494]], "Zn": [[4.946, 3.87, 3.378], [4.294, 7.856, 7.3], [8.016, 5.003, 3.142], [6.121, 7.653, 9.987], [2.093, 2.351, 7.001], [7.091, 8.339, 7.145], [8.533, 8.249, 1.227], [10.182, 7.407, 3.893], [3.274, 4.996, 6.345], [2.432, 7.503, 4.884], [5.62, 6.468, 1.798], [0.666, 4.691, 5.275], [8.93, 0.968, 0.375], [1.592, 0.755, 1.248], [2.181, 2.64, 3.724], [3.154, 6.119, 10.174], [6.291, 10.067, 1.882], [10.221, 1.614, 8.01], [3.934, 9.108, 0.59], [6.117, 5.257, 7.839], [0.108, 5.956, 0.639], [7.836, 0.884, 6.378], [9.455, 2.454, 4.627], [5.557, 0.002, 8.954], [0.179, 9.956, 6.245], [5.939, 6.534, 4.971], [4.459, 2.73, 0.256], [2.103, 5.409, 2.626]]}}, "structure_relaxed_by_dft": {"cubic_cell_side_angstrom": 10.603, "positions_angstrom": {"Ga": [[1.409, 8.3, 1.696], [7.099, 2.587, 9.014], [8.05, 4.988, 0.132], [10.22, 3.289, 1.763]], "O": [[2.246, 3.488, 5.5], [0.803, 3.975, 0.42], [7.399, 0.929, 1.695], [2.078, 9.579, 0.612], [2.947, 7.214, 8.527], [9.497, 4.009, 5.909], [6.979, 4.42, 9.299], [10.427, 1.491, 1.379], [3.197, 3.942, 2.659], [1.172, 6.223, 4.065], [1.936, 0.409, 6.633], [5.707, 9.485, 10.533], [8.088, 3.138, 0.675], [4.091, 6.74, 5.629], [7.31, 6.686, 0.656], [5.371, 2.807, 4.838], [3.831, 10.087, 5.013], [8.488, 8.023, 8.668], [1.883, 6.582, 1.066], [2.638, 1.967, 0.18], [0.421, 7.388, 8.704], [4.722, 4.076, 7.171], [3.179, 4.231, 9.842], [4.477, 9.766, 2.442], [9.774, 1.218, 6.101], [4.144, 1.59, 6.804], [5.595, 1.774, 9.658], [7.373, 10.114, 7.989], [5.903, 7.171, 8.134], [7.416, 0.099, 4.735], [0.296, 3.295, 3.509], [5.702, 3.06, 1.758], [6.985, 8.156, 5.288], [2.251, 8.772, 3.36], [8.716, 9.696, 10.492], [10.099, 10.125, 8.143], [6.089, 5.559, 3.294], [10.266, 7.793, 1.914], [8.002, 3.028, 3.28], [8.859, 6.085, 4.456], [6.715, 2.321, 7.12], [8.654, 1.624, 9.125], [2.442, 0.821, 3.109], [4.498, 7.135, 0.498], [1.518, 8.292, 6.437], [9.263, 6.312, 7.038], [4.336, 9.768, 7.568], [9.455, 5.716, 9.71], [7.538, 8.812, 2.818], [9.323, 5.025, 1.695], [9.509, 8.99, 4.78], [7.022, 5.28, 6.104], [1.541, 5.685, 6.917], [1.175, 2.703, 8.649]], "Si": [[3.282, 10.09, 3.475], [7.215, 2.499, 1.935], [5.287, 2.737, 6.406], [8.618, 5.361, 5.893], [1.895, 3.228, 10.047], [8.743, 9.69, 8.871], [7.903, 9.222, 4.383], [1.601, 7.153, 7.608], [9.549, 6.793, 8.526], [3.523, 0.092, 6.497]], "Zn": [[4.943, 3.871, 3.391], [4.287, 7.85, 7.282], [8.0, 5.008, 3.142], [6.121, 7.659, 9.972], [2.103, 2.36, 7.004], [7.091, 8.327, 7.135], [8.524, 8.252, 1.228], [10.179, 7.392, 3.885], [3.275, 4.996, 6.309], [2.428, 7.502, 4.87], [5.627, 6.486, 1.791], [0.665, 4.678, 5.256], [8.923, 0.967, 0.378], [1.585, 0.757, 1.25], [2.19, 2.634, 3.721], [3.149, 6.115, 10.153], [6.273, 10.061, 1.873], [10.217, 1.623, 8.006], [3.92, 9.1, 0.565], [6.105, 5.262, 7.841], [0.103, 5.957, 0.642], [7.83, 0.874, 6.397], [9.452, 2.441, 4.625], [5.55, 0.013, 8.949], [0.178, 9.952, 6.239], [5.938, 6.54, 4.962], [4.45, 2.743, 0.275], [2.1, 5.391, 2.604]]}}, "run_times": ["r²SCAN response to a field in our DFT code, 4 runs (96 to 100 atoms): 24 to 30 s each on one H100."]}